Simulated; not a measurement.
{"formula": "HfTi2NiPd3As4", "space_group": "Pm", "property": "orbital make-up of the electronic states", "method": {"name": "r²SCAN, with Löwdin's projections of the states", "program": "our DFT code", "known_error": "In our tests on 61 crystals, our DFT code and VASP agreed within 0.05 eV on a centre and 1 point on a share nine times in ten, but another choice of orbitals often changes a share by 10 to 60% of itself, and typically moves a centre by 0.1 eV, or by 0.3 for an early metal's d and 0.7 for a metal's p."}, "notes": ["Our DFT code projects the states on free atoms' orbitals, made orthogonal by Löwdin's method, and our own script averages over energy, so counts and shares are approximate.", "A shell's centre is the mean energy of the middle 80% of its filled states, over all its element's atoms, and its marks are the means around their 10% and 90% points. Its count includes its share of the bonds, so a formally empty shell has one too.", "Energies are from the Fermi level, and states are counted down to −12 eV, or −17 for Hf 5d, Ti 3d, As 4s and As 4p. A shell may have gaps between its marks, so its centre is a mean and needn't be a level. Weight in a distant band can pull a mark far out, and the centre too.", "Densities of states are of both spins, and are converged to about 5%, except beside narrow peaks and in dips. Those at the Fermi level are averaged over about 0.1 eV, so beside a steep edge they take in its tail.", "The rest of the states lies in shells that aren't named, such as most elements' outer s, or in no orbital, as between the atoms. Most metals' empty p shells aren't projected on, so their neighbours' counts and shares take in part of that weight.", "These states are calculated without spin–orbit coupling, which would split Hf 5d."], "values": {"filled_shells": {"Hf 5d": {"electrons_per_atom": 3.1, "centre_eV": -3.28, "lower_mark_eV": null, "upper_mark_eV": -0.8}, "Ti 3d": {"electrons_per_atom": 2.9, "centre_eV": -2.23, "lower_mark_eV": -6.1, "upper_mark_eV": -0.6}, "Ni 3d": {"electrons_per_atom": 8.9, "centre_eV": -2.1, "lower_mark_eV": -3.9, "upper_mark_eV": -0.9}, "Pd 4d": {"electrons_per_atom": 9.1, "centre_eV": -3.96, "lower_mark_eV": -5.8, "upper_mark_eV": -1.9}, "As 4s": {"electrons_per_atom": 1.6, "centre_eV": -12.16, "lower_mark_eV": -13.1, "upper_mark_eV": -7.2}, "As 4p": {"electrons_per_atom": 3.8, "centre_eV": -4.3, "lower_mark_eV": -6.6, "upper_mark_eV": -1.2}}, "states_at_the_fermi_level_per_eV_per_atom": 0.16, "mean_states_per_eV_per_atom_in_ranges_from_the_fermi_level": {"−1.5 to 0 eV": 0.58, "−0.3 to 0 eV": 0.16, "0 to 0.3 eV": 0.49, "0 to 1.5 eV": 0.75}, "shares_at_the_fermi_level_percent": {"Ti 3d": 49, "As 4p": 15, "Pd 4d": 13, "Ni 3d": 9, "Hf 5d": 9, "As 4s": 1, "the rest": 3}, "states_at_the_fermi_level_per_eV_per_atom_of_its_element": {"Hf 5d": 0.16, "Ti 3d": 0.45, "Ni 3d": 0.17, "Pd 4d": 0.076, "As 4s": 0.004, "As 4p": 0.069}}, "structure": {"cell": {"a": 6.344, "b": 3.818, "c": 7.488, "beta": 90.5}, "sites": [["Hf", "1a", 0, 0, 0], ["Ti", "1b", 0.0796, 0.5, 0.3708], ["Ti", "1b", 0.5754, 0.5, 0.5088], ["Ni", "1b", 0.6903, 0.5, 0.1335], ["Pd", "1a", 0.4018, 0, 0.2463], ["Pd", "1a", 0.8898, 0, 0.6272], ["Pd", "1b", 0.1711, 0.5, 0.7478], ["As", "1a", 0.307, 0, 0.5651], ["As", "1a", 0.7928, 0, 0.3089], ["As", "1b", 0.2988, 0.5, 0.0622], ["As", "1b", 0.744, 0.5, 0.8217]], "relaxed_in": "r²SCAN", "starting_structure": "a calculated one from the Open Quantum Materials Database"}, "ground_state": {"method": "r²SCAN", "program": "our DFT code", "energy_above_hull_meV_per_atom": 36, "magnetic_order": "none"}, "notes_on_the_results": {"notes": ["Part of Hf 5d lies far down, among the s bands, which pull its lower mark down to −8.6 eV, so that isn't given as a value.", "Within 1.5 eV of the Fermi level the density of states, per eV and atom and averaged over about 0.1 eV, is highest (1.04) at +1.30 eV. Within 1.5 eV of the Fermi level it is lowest (0.14) at −0.05 eV."]}, "run_times": {"this_property": ["Our DFT code, r²SCAN single point with density of states (11 atoms, 270 k-points, 1,683-point k-mesh for the density of states): 2.0 min on 16 vCPUs (AMD EPYC)."]}}